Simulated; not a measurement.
{"formula": "CsAuI3", "space_group": "I4/mmm", "property": "relaxed structure and ground state", "method": {"name": "r²SCANh", "program": "dft", "in_general": "The crystal is relaxed with density functional theory in a plane-wave PAW code, using r²SCANh, a hybrid of r²SCAN with a tenth of exact exchange, with spin. DFT starts from a learned potential's guess (PET-MAD or PET-OMat) where that lies near the starting structure, and from the starting structure too where the guess goes far. A few collinear magnetic orders are tried wherever a moment survives, and the relaxation keeps the starting symmetry unless such an order lowers it. All this is at 0 K, for perfectly ordered crystals, without zero-point energy, spin–orbit coupling, a Hubbard U or long-range dispersion forces. Here r²SCAN relaxes each crystal first and searches its magnetic orders. r²SCANh then relaxes it again on a coarser k-mesh, and its energy is corrected to the usual mesh by the change that r²SCAN shows between the two. That leaves an error of about 2 meV per atom in an insulator, and up to 20 in a metal. Where both functionals give a crystal no moments and a gap of over 0.15 eV, and r²SCAN shows that the coarser mesh displaces its structure, that is corrected in the same way.", "caveats": ["Spin–orbit coupling, which is left out, may narrow this gap. In our tests on 207 iodides, pooled over methods from PBE and r²SCAN to hybrids and G₀W₀, it took 0.2 eV off the gap in the median, and up to 0.5."]}, "structure": {"cell": {"a": 8.373, "c": 12.273}, "sites": [["Cs", "4d", 0, 0.5, 0.25], ["Au", "2a", 0, 0, 0], ["Au", "2b", 0, 0, 0.5], ["I", "4e", 0, 0, 0.2118], ["I", "8h", 0.2747, 0.2747, 0]], "relaxed_in": "r²SCANh", "starting_structure": "a measured one from the Crystallography Open Database", "before_relaxation": {"space_group": "I4/mmm", "cell": {"a": 8.284, "c": 12.092}, "sites": [["Cs", "4d", 0, 0.5, 0.25], ["Au", "2a", 0, 0, 0], ["Au", "2b", 0, 0, 0.5], ["I", "4e", 0, 0, 0.2139], ["I", "8h", 0.2742, 0.2742, 0]]}}, "values": {"volume_Å3_per_atom": 43.02, "density_g_per_cm3": 5.49, "formation_energy_eV_per_atom": -0.86, "band_gap_eV": 1.25, "least_direct_gap_eV": 1.26, "magnetic_order": "none"}, "measured": ["Measured at 297 K: a = 8.284 Å and c = 12.092 Å (Matsushita et al., Acta Crystallographica C, 1997; COD 2006239). The relaxed volume is 3.7% larger. In the measured cell, the relaxed fractional coordinates put every atom within 0.03 Å of its measured place."], "notes_on_the_results": {"notes": ["Relaxed CsAuI₃: space group I4/mmm, 10 atoms in the primitive cell, 43.02 Å³ per atom, 5.49 g/cm³", "Neighbours: Cs has 12 I (4 at 4.21 and 8 at 4.27 Å) [CsI₁₂ cuboctahedron]. Au1 has 6 I (2 at 2.60 and 4 at 3.25 Å, the nearest two 180° apart). Au2 has 6 I (4 at 2.67 and 2 at 3.54 Å) [AuI₄ square]. I1 has 2 Au at 2.60 and 3.54 Å (180° apart) and 4 Cs at 4.21 Å. I2 has 2 Au at 2.67 and 3.25 Å (180° apart) and 4 Cs at 4.27 Å.", "Formation energy: −0.860 eV per atom, from bcc Cs (space group Im-3m), fcc Au (space group Fm-3m) and solid I₂ (space group Cmce).", "Magnetism: no moments.", "r²SCAN had relaxed the crystal to 42.80 Å³ per atom.", "Band gap (r²SCANh): 1.25 eV, indirect, from a point near k = (0.43, 0, 0.05) to a point near k = (0.5, 0, 0). At their nearest, the two edges' k-points lie 0.06 Å⁻¹ apart. The least direct gap is 1.26 eV, at a point near k = (0.47, 0, 0.03). Spin–orbit coupling, which is left out, may narrow this gap. In our tests on 207 iodides, pooled over methods from PBE and r²SCAN to hybrids and G₀W₀, it took 0.2 eV off the gap in the median, and up to 0.5. On this structure r²SCAN's gap is 0.90 eV, and its least direct gap is 0.91 eV. Here k is in the reciprocal axes of the conventional cell."]}, "run_times": {"this_calculation": ["r²SCAN single point, 3 runs (10 atoms): from 10 s (3×3×3 k-mesh, spin-polarised) to 22 s (128 k-points) on 4 vCPUs (Intel Xeon), summing to 44 s.", "r²SCAN relaxation, 2 runs (10 atoms): 12 s (3×3×3 k-mesh, 6 steps) and 18 s (5×5×5 k-mesh, 2 steps) on 4 vCPUs.", "r²SCANh relaxation (10 atoms, 3×3×3 k-mesh, 5 steps): 2.9 min on 16 vCPUs (Intel Xeon).", "r²SCAN single point with band energies (10 atoms, 75 k-points, bands at 60 k-points): 7 s on 16 vCPUs (AMD EPYC).", "r²SCAN single point with band energies, 2 runs (10 atoms, 75 k-points): 16 s (bands at 22 k-points) and 17 s (bands at 34 k-points) on 4 vCPUs (Intel Xeon).", "r²SCANh single point (10 atoms, 75 k-points): 46 s on 16 vCPUs (AMD EPYC).", "r²SCANh single point with band energies (10 atoms, 75 k-points, bands at 4 k-points): 50 s on 16 vCPUs (AMD EPYC).", "Together these used 80 vCPU-minutes."]}}